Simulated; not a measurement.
{"reaction": "BCl2 → BCl + Cl", "what": "Loss of Cl from boron dichloride as a radical, in the gas", "about": "Each species is calculated as one uncharged molecule in vacuum, in its lowest form found, whatever its form in a real solid, liquid or vapour. Molecules are chosen to fill series, and some have never been made.", "series": ["Loss of Cl from MCl2 as a radical, in the gas", "Loss of X from BX2 as a radical, in the gas", "Loss of Cl from BClₙ as a radical, in the gas"], "method": {"program": "The DFT code, in Gaussian basis sets, with all electrons and scalar relativity (X2C).", "structures": "Shapes, conformers and spins were searched with the learned potential OrbMol-v2. The lowest few of each spin were then relaxed in PBE0-D3(BJ), which also gave the harmonic vibrations. That used x2c-TZVPPall on C and H, and the energies' basis on other atoms.", "energies": "Single points on those structures, each with a search for lower electronic states, in x2c-TZVPPall (quadruple zeta from K on) with added diffuse functions, and with no counterpoise correction. Open shells are unrestricted, and so is a singlet where that lowers it. Each species has the spin that is lowest in ωB97M-V, which is the main method. ωB97M(2) is a double hybrid.", "CCSD(T)": "On restricted Hartree–Fock orbitals, in x2c-TZVPPall, plus MP2's change on going to x2c-QZVPPall with added diffuse functions. Hf to Hg instead have cc-pwCVTZ-PP and cc-pwCVQZ-PP, with core potentials. The valence is correlated, with any shells just under it, and the rest is frozen. It isn't extrapolated to a complete basis.", "thermal_terms": "An ideal gas at 1 bar, of rigid rotors with PBE0-D3(BJ)'s unscaled harmonic vibrations. The entropy of modes under about 100 cm⁻¹ is damped by Grimme's formula. Only one conformer counts, so entropies and free energies of floppy molecules are rough. All the methods share these terms, and the spin–orbit shift.", "charges_and_bond_orders": "Intrinsic charges and spin populations come from the DFT code's own form of intrinsic atomic orbitals, and bond orders are Wiberg–Mayer indices in similar orbitals.", "spin_orbit_coupling": "Only degenerate radicals' first-order lowering is counted, from their PBE0 orbitals, or for a free atom from the DFT code's built-in PBE atom."}, "check_against_measurements": "This reaction counts as unchecked, as the check had too few cases like it. On 36 measured main-group bond enthalpies (nearly all to H, halogens or alkyls, and none of them to Ga or In), ωB97M-V is off by a mean of 10 kJ/mol (3.1%), and passes the marks that were set beforehand.", "check_of_the_search": "Of 139 random reactions that were searched again, with 2.5 times the effort and other random starts, 0 of 263 species and 2 of 32 saddles came out over 4 kJ/mol lower. The largest fall in a barrier was 41 kJ/mol (13%). The reaction enthalpies moved by a mean of 0.1 kJ/mol (0.04%). That leaves out 1 whose repeat hadn't ended.", "products_less_reactants": {"enthalpy_at_298_K_kJ_per_mol": {"ωB97M-V": 330.9, "PBE0-D3(BJ)": 368.8, "r²SCAN-D4": 380.8, "ωB97M(2)": 337.0, "CCSD(T)": 320.1}, "agreement": "The 5 values agree on its sign. They span 61 kJ/mol, or 18% of ωB97M-V's.", "its_parts_kJ_per_mol": {"ωB97M-V electronic energy": 337.7, "spin–orbit shift": -3.7, "PBE0-D3(BJ) zero-point energy": -6.9, "heating to 298 K": 3.6}, "PBE0-D3(BJ)_entropy_at_298_K_J_per_mol_K": 108, "ωB97M-V_Gibbs_energy_at_1_bar_kJ_per_mol": {"298 K": 299, "500 K": 276, "700 K": 254}, "D3(BJ)_dispersion's_part_of_PBE0's_value_kJ_per_mol": 3.6}, "the_broken_bond_in_PBE0-D3(BJ)": {"ligand": "Cl", "distances_Å": {"B–Cl": 1.719}, "bond_order": 1.35, "relaxed_force_constant_N_per_m": 373, "ligand's_intrinsic_charge_e": -0.01, "ligand's_Bader_charge_e": -0.71, "electronic_energy_to_part_the_unrelaxed_fragments_kJ_per_mol": 375, "their_relaxation_afterwards_kJ_per_mol": {"the rest": 0, "the ligand": 0}}, "ceilings_on_the_rate": {"method": "A rough ceiling, as no path was searched: the equilibrium constant, times the rate at which the two products would rejoin if every collision of hard spheres 5 Å across did so, and at most kT/h. A barrier to rejoining, a change of spin or the need to line up makes the real rate lower, perhaps by powers of ten. It's the forward rate alone, in the high-pressure limit, so a small molecule at a reactor's pressure can be far slower, and a surface far faster. The rates aren't checked against measurements, and an error of 10 kJ/mol changes one 8-fold at 300 °C. The methods share their entropies, whose error can be tenfold too, and isn't in the spread.", "200 °C": {"log10_of_the_rate_per_s": {"ωB97M-V": -20.9, "PBE0-D3(BJ)": -25.1, "r²SCAN-D4": -26.4, "ωB97M(2)": -21.6, "CCSD(T)": -19.7}, "spread_across_methods_in_powers_of_ten": 6.7, "in_ωB97M-V": {"set_by": "the products' parting", "ΔH_kJ_per_mol": 332, "log10_of_the_prefactor_of_exp(−ΔH/RT)_per_s": 15.7}}, "300 °C": {"log10_of_the_rate_per_s": {"ωB97M-V": -14.6, "PBE0-D3(BJ)": -18.0, "r²SCAN-D4": -19.1, "ωB97M(2)": -15.1, "CCSD(T)": -13.6}, "spread_across_methods_in_powers_of_ten": 5.5, "in_ωB97M-V": {"set_by": "the products' parting", "ΔH_kJ_per_mol": 333, "log10_of_the_prefactor_of_exp(−ΔH/RT)_per_s": 15.8}}, "400 °C": {"log10_of_the_rate_per_s": {"ωB97M-V": -10.1, "PBE0-D3(BJ)": -13.0, "r²SCAN-D4": -14.0, "ωB97M(2)": -10.6, "CCSD(T)": -9.3}, "spread_across_methods_in_powers_of_ten": 4.7, "in_ωB97M-V": {"set_by": "the products' parting", "ΔH_kJ_per_mol": 333, "log10_of_the_prefactor_of_exp(−ΔH/RT)_per_s": 15.8}}}, "species": [{"species": "BCl2", "name": "boron dichloride", "formula": "BCl2", "spin": "doublet", "⟨S²⟩_in_ωB97M-V": 0.752, "starts_relaxed": {"by the learned potential": 8, "by DFT, until clearly higher": 3}, "in_PBE0-D3(BJ)": {"bonds_to_the_centre": [{"ligand": "Cl", "count": 2, "distances_Å": {"B–Cl": 1.719}, "bond_order": 1.35, "relaxed_force_constant_N_per_m": 373, "ligand's_intrinsic_charge_e": -0.01}], "angles_degrees": {"Cl–B–Cl": [125]}, "centre's_charge_e": {"intrinsic": 0.02, "Bader": 1.42}, "centre's_intrinsic_spin_population": 0.88, "dipole_moment_D": 0.28, "highest_filled_level_eV": -6.45, "orbital_gap_eV": 4.4, "zero_point_energy_kJ_per_mol": 11.9, "entropy_at_298_K_J_per_mol_K": 270, "strongest_harmonic_infrared_bands_[cm⁻¹,km/mol]": [[282, 1], [703, 19], [1008, 388]], "atoms_Å": "B 0.000 0.000 0.000; Cl -1.614 -0.338 0.486; Cl 0.955 -0.980 -1.041"}}, {"species": "BCl", "name": "boron monochloride", "formula": "BCl", "spin": "singlet", "spins_tried": ["singlet", "triplet"], "starts_relaxed": {"by the learned potential": 14, "by DFT, until clearly higher": 2}, "in_PBE0-D3(BJ)": {"bonds_to_the_centre": [{"ligand": "Cl", "count": 1, "distances_Å": {"B–Cl": 1.717}, "bond_order": 1.6, "relaxed_force_constant_N_per_m": 348, "ligand's_intrinsic_charge_e": 0.04}], "centre's_charge_e": {"intrinsic": -0.04, "Bader": 0.76}, "dipole_moment_D": 1.61, "highest_filled_level_eV": -7.47, "orbital_gap_eV": 5.53, "zero_point_energy_kJ_per_mol": 5.1, "entropy_at_298_K_J_per_mol_K": 213, "strongest_harmonic_infrared_bands_[cm⁻¹,km/mol]": [[844, 246]], "atoms_Å": "B 0.000 0.000 0.000; Cl -0.915 0.822 1.199"}}, {"species": "Cl", "name": "chlorine atom", "formula": "Cl", "smiles": "[Cl]", "spin": "doublet", "⟨S²⟩_in_ωB97M-V": 0.752}], "run_times": ["search over shapes, conformers and spins, with the learned potential OrbMol-v2, 2 runs (2 to 3 atoms): 9 to 11 s each on 4 vCPUs (AMD EPYC, Intel Xeon).", "PBE0-D3(BJ) relaxations and vibrations, in the DFT code, 3 runs (1 to 3 atoms): 5 to 58 s each on 4 vCPUs (AMD EPYC, Intel Xeon).", "single points in four functionals, with PBE0's charges and bond orders, in the DFT code, 3 runs (1 to 3 atoms): 7 to 13 s each on 4 vCPUs (AMD EPYC, Intel Xeon).", "CCSD(T) in a triple-zeta basis, and MP2 in a quadruple-zeta one, in the DFT code, 3 runs (1 to 3 atoms): 4 to 8 s each on 4 vCPUs (AMD EPYC).", "PBE0-D3(BJ) single points of the two unrelaxed fragments, in the DFT code (2 atoms): 4 s on 4 vCPUs (AMD EPYC)."]}